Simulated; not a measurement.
{"formula": "Sc4Sb2PSe", "space_group": "P2/m", "property": "electric field gradients and quadrupole couplings", "method": {"name": "r²SCAN", "program": "dft", "known_error": "In our tests on 74 crystals, 83 quadrupole couplings of various elements lay typically 10% from the measured ones, and within 25% four times in five, though small ones can be far off."}, "notes": ["The gradients are for atoms at rest. Vzz is the tensor's principal value of largest size. A coupling is the size of eQVzz/h, for the isotope's tabulated quadrupole moment Q (Stone, IAEA, INDC(NDS)-0833, 2021). A site's number counts its element's sites in the structure's order.", "Spin–orbit coupling is left out, which can move the gradients at and beside Sb. In our tests it moved some heavy elements' by next to nothing, and Bi's in Bi₂Se₃ by over half."], "caution": "Some of these results are doubtful; see the notes after them.", "values": {"sites": {"Sc1": {"Vzz_1e21_V_per_m2": 1.15, "asymmetry": 0.05, "isotope": "45Sc", "quadrupole_coupling_size_MHz": 6.12, "highest_NQR_line_MHz": 1.31}, "Sc2": {"Vzz_1e21_V_per_m2": -1.33, "asymmetry": 0.16, "isotope": "45Sc", "quadrupole_coupling_size_MHz": 7.07, "highest_NQR_line_MHz": 1.51}, "Sb1": {"Vzz_1e21_V_per_m2": -1.3, "asymmetry": 0.1, "Vzz_axis": "along c", "isotope": "121Sb", "quadrupole_coupling_size_MHz": 17.0, "highest_NQR_line_MHz": 5.09}, "Sb2": {"Vzz_1e21_V_per_m2": -1.54, "asymmetry": 0.1, "Vzz_axis": "at 46° to its shortest bond (to Sc)", "isotope": "121Sb", "quadrupole_coupling_size_MHz": 20.2, "highest_NQR_line_MHz": 6.06}, "P": {"Vzz_1e21_V_per_m2": -0.43, "asymmetry": 0.1}, "Se": {"Vzz_1e21_V_per_m2": -2.63, "asymmetry": 0.12}}}, "structure": {"cell": {"a": 6.869, "b": 3.96, "c": 6.95, "beta": 109.08}, "sites": [["Sc", "2m", 0.2331, 0, 0.7258], ["Sc", "2n", 0.246, 0.5, 0.2682], ["Sb", "1a", 0, 0, 0], ["Sb", "1e", 0.5, 0.5, 0], ["P", "1f", 0, 0.5, 0.5], ["Se", "1g", 0.5, 0, 0.5]], "relaxed_in": "r²SCAN", "starting_structure": "a calculated one from the Alexandria database"}, "ground_state": {"method": "r²SCAN", "program": "dft", "energy_above_hull_meV_per_atom": 55, "magnetic_order": "none"}, "notes_on_the_results": {"notes": ["At Sb2, a coarser mesh of k-points changes the gradient by 10%.", "By Löwdin's projections, Sb1's p orbital along the axis of Vzz holds 1.36 electrons, and the two across it 1.34 each on average; Sb2's p orbital along the axis of Vzz holds 1.38 electrons, and the two across it 1.35 each on average. These counts move charge from anions to cations, so they compare only between sites with like neighbours, and to about 0.03 electron. In our tests an imbalance of under 0.2 electron followed the gradient poorly.", "At Sc1, Sc2, P and Se, a coarser mesh of k-points may change the gradient by up to a quarter, or by 0.04 × 10²¹ V/m² where it is small."]}, "run_times": {"this_property": ["r²SCAN single point with electric field gradients, 2 runs (8 atoms): 19 s (1,008 k-points) and 34 s (2,200 k-points) on 16 vCPUs (AMD EPYC).", "r²SCAN single point (8 atoms, 490 k-points): 16 s on 16 vCPUs (AMD EPYC).", "Together these used 18 vCPU-minutes."]}}